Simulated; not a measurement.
{"formula": "RbNaTiBr6", "space_group": "P312", "property": "relaxed structure and formation energy", "method": {"name": "r²SCAN+rVV10", "program": "dft"}, "notes": ["A learned potential took the relaxation's first steps, and DFT finished it. No distortion of lower symmetry was looked for, except any that an order of spins or orbitals brings, so the crystal may be unstable against one.", "The hull is built from a list of measured and predicted phases of these elements, in the same method. Most of those were relaxed by a learned potential and then loosely by DFT, which in a few left the potential's cell as it was.", "In our tests the cohesive energies of 22 transition metals missed by 0.4 eV per atom on average, and a compound carries its elements' errors in proportion.", "Our list of phases has no other structure of this formula, so none was compared.", "The gap of a halide in r²SCAN+rVV10 is typically 25 to 35% too narrow, by our tests."], "structure": {"cell": {"a": 7.176, "c": 6.987}, "sites": [["Rb", "1a", 0, 0, 0], ["Na", "1d", "1/3", "2/3", 0.5], ["Ti", "1f", "2/3", "1/3", 0.5], ["Br", "6l", 0.3921, 0.0401, 0.711]], "relaxed_in": "r²SCAN+rVV10", "before_relaxation": {"source": "a calculated one from the Alexandria database", "space_group": "P312", "cell": {"a": 7.346, "c": 7.326}, "sites": [["Rb", "1a", 0, 0, 0], ["Na", "1d", "1/3", "2/3", 0.5], ["Ti", "1f", "2/3", "1/3", 0.5], ["Br", "6l", 0.3948, 0.0451, 0.702]]}}, "values": {"formation_energy_eV_per_atom": -1.558, "energy_above_hull_meV_per_atom": 68, "cohesive_energy_eV_per_atom": 3.31, "band_gap_eV": 2.0, "gap_is_direct": false, "least_direct_gap_eV": 2.04, "density_g_per_cm3": 3.39, "volume_Å3_per_atom": 34.62, "magnetic_order": "none", "dimensions_of_bonding": 3, "is_polar": false, "nearest_neighbours_Å": {"Ti–Br": 2.52, "Na–Br": 2.9, "Rb–Br": 3.36}, "neighbours": {"Rb": "6 Br at 3.36 Å [RbBr₆ octahedron, angles 87 to 99°]", "Na": "6 Br at 2.90 Å [NaBr₆ octahedron, angles 74 to 96°]", "Ti": "6 Br at 2.52 Å [TiBr₆ octahedron, angles 87 to 95°]", "Br": "1 Ti at 2.52 Å, 1 Na at 2.90 Å and 1 Rb at 3.36 Å"}, "lowest_mixture_of_other_formulas": [{"formula": "Rb2TiBr6", "space_group": "Fm-3m", "share_of_atoms": 0.5, "formation_energy_eV_per_atom": -1.71, "structure_is_by_analogy": true}, {"formula": "TiBr4", "space_group": "C2/c", "share_of_atoms": 0.278, "formation_energy_eV_per_atom": -1.336, "structure_is_by_analogy": true}, {"formula": "NaBr", "space_group": "Fm-3m", "share_of_atoms": 0.222, "formation_energy_eV_per_atom": -1.8, "structure_is_from": "the Materials Project"}], "energy_above_that_mixture_meV_per_atom": 68}, "notes_on_the_results": {"notes": ["Through its 6 Br, Na shares edges with 3 Ti. Through its 6 Br, Ti shares edges with 3 Na. That count leaves out Rb.", "The formation energy is relative to bcc Rb, bcc Na, ω-Ti (lower in r²SCAN+rVV10 than its usual form) and solid Br₂.", "The TiBr₄ in the mixture lies 3 meV per atom below a measured form, which is in space group Pa-3 (COD 1535632).", "No moments survive from a start with parallel spins.", "The band gap is indirect, from a point near k = (0.32, 0, 0) to Γ. The least direct gap lies at a point near k = (0.4, 0, 0). Here k is in the reciprocal axes of the conventional cell."], "on_the_method": {"known_error": "On compounds with a large volume per atom in our tests, it missed measured formation enthalpies by 0.06 eV per atom and volumes by 1.7% on average. Its competing phases and elements may have used any of our builds. Put on one zero, their energies agreed within 0.13 meV per atom in nine of ten, but about one magnetic run in fifty ended in another state."}}, "run_times": {"relaxation_and_ground_state": ["The learned potential PET-MAD, first guess at the structure, which DFT may not use (9 atoms): 12 s on 4 vCPUs (AMD EPYC).", "r²SCAN+rVV10 single point, 2 runs (9 atoms): 15 s (48 k-points, spin-polarised) and 27 s (150 k-points) on 4 vCPUs (Intel Xeon).", "r²SCAN+rVV10 relaxation, 2 runs (9 atoms): 18 s (4×4×4 k-mesh, 2 steps) and 33 s (48 k-points, 7 steps) on 4 vCPUs (Intel Xeon).", "r²SCAN+rVV10 single point with band energies, 2 runs (9 atoms, 4×4×4 k-mesh): 19 s (bands at 17 k-points) and 21 s (bands at 34 k-points) on 4 vCPUs (Intel Xeon).", "Together these used 9.7 vCPU-minutes."]}}